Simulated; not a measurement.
{"formula": "KDyS2", "space_group": "R-3m", "property": "point defect", "of": {"defect": "Pr on Dy's site"}, "method": {"name": "HSE06 supercell at one k-point, with the atoms held where r²SCAN+rVV10 left them after a search in PBEsol, and corrected for its size, with the 4f electrons of Pr held in the core, as many as Pr³⁺ has", "program": "VASP 6.6.1, with our DFT code for the band gap and the permittivities, and pydefect 0.10.1 for the correction", "known_error": "This sort of defect wasn't checked systematically, but donors' levels deeper than 0.1 eV were 0.3 eV from measured ones on average, and anion vacancies' 0.5 eV; any level at which the 4f shell of Pr gains or loses an electron is missing, and so is any charge that needs one."}, "notes": ["Charges from +2 to −2 were calculated, in a supercell of 48 atoms whose images lie 11.1 Å apart. There, at one mean-value k-point, away from Γ, VASP relaxed 15 defect structures with PBEsol, and then, with r²SCAN+rVV10, the best at each charge that the defect held. A relaxation stops, often at its first step in the second functional, once it is predicted to gain under 4 meV more in the first or 8 meV in the second, and that gain is counted. One that runs out of steps may have up to 50 meV left. The size correction (after Kumagai and Oba) uses a static permittivity of 6.9 to 13.2 by axis.", "The 4f electrons of Pr are held in the core, so any band edge, level or trapping that they would bring is left out.", "An electron that might trap itself beside it wasn't sought. Only the nearest neighbours are listed, so longer bonds may be left out.", "The remaining notes are on the crystal's structure and ground state.", "Dy is calculated as trivalent, with its 4f electrons held in the core, so their moment and levels are left out. Its PAW file is pslibrary's, regenerated with an added f projector that was set by agreement with VASP.", "The gap in r²SCAN+rVV10 is usually too narrow, but the 4f levels that are left out, above all Pr's and Tb's, can really lie inside a wide gap, and make the real one narrower still."], "caution": "Some of these results are doubtful; see the notes after them.", "values": {"host_band_gap_eV": 3.22, "stable_charges": [0], "transition_levels": []}, "structure": {"cell": {"a": 4.016, "c": 21.791}, "sites": [["K", "3a", 0, 0, 0], ["Dy", "3b", 0, 0, 0.5], ["S", "6c", 0, 0, 0.2347]], "relaxed_in": "r²SCAN+rVV10", "starting_structure": "a measured one from the Crystallography Open Database"}, "ground_state": {"method": "r²SCAN+rVV10", "program": "our DFT code", "energy_above_hull_meV_per_atom": 0, "magnetic_order_without_4f_moments": "none"}, "notes_on_the_results": {"notes": ["VASP then ran HSE06 on one of the defect's structures and on the perfect cell, with the atoms held. Those are the states that were stable in r²SCAN or might become so, and the hybrid hasn't tested any other charge. The valence-band top is the perfect cell's highest level, moved by r²SCAN's step from its k-point to the true top, and the gap of 3.2 eV is HSE06's by our DFT code. The 4f electrons of Dy are held in the core, so any band edge, level or trapping that they would bring is left out.", "The defect is neutral at every Fermi level, with no level found in the gap. No positive state was found to be stable in the gap. No negative state was found to be stable in the gap.", "Counting from the valence-band top, the study from r²SCAN+rVV10's energies, in the same gap, has no level in the gap.", "At a charge of 0, it has 6 S at 2.84 Å, where Dy had 6 S at 2.75 Å.", "HSE06 often makes so wide a gap too narrow, by a few tenths of an eV or, in the widest, by over 2 eV, so levels may lie further from one edge or both than is given, and one just inside the true gap may be missed.", "The remaining notes are on the crystal's structure and ground state.", "Learned potentials relaxed some other structures of this formula and put them higher, and DFT didn't calculate them, so one may still be lower."]}, "run_times": {"this_property": ["Our DFT code, r²SCAN single point, 2 runs (4 atoms): 6 s (108 k-points) and 8 s (400 k-points) on 4 vCPUs (AMD EPYC).", "Our DFT code, r²SCAN single point with band energies, 3 runs (4 atoms): from 6 s (108 k-points, bands at 8 k-points) to 8 s (108 k-points, bands at 68 k-points) on 4 vCPUs (AMD EPYC), summing to 20 s.", "Our DFT code, HSE06 single point (4 atoms, 108 k-points): 11 s on 16 vCPUs (AMD EPYC).", "Our DFT code, r²SCAN DFPT Γ-point phonons, permittivity and Born charges with their ground state (4 atoms, 108 k-points, 256-point k-mesh for the field's response in a reduced basis, 400-point k-mesh for the sum of the electric susceptibility): 2.8 min on 4 vCPUs (AMD EPYC).", "pydefect, finite-size charge corrections, 17 runs: 2 to 4 s each on 4 vCPUs (AMD EPYC), summing to 38 s.", "Its runs, timed or not, include those on the perfect crystal, and the semilocal search for the defect's structures."]}}